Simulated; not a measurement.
{"formula": "Mn2AuN", "space_group": "P2_1/m", "property": "magnetocrystalline anisotropy and orbital moments", "method": {"name": "r²SCAN with spin–orbit coupling, in the projected form, by second variation, summed by tetrahedra, without the spins' canting", "program": "dft", "known_error": "On 20 ferromagnetic metals in our tests, given their measured structures and orders, it had the measured easy direction for 16 and the anisotropy constant within a factor of two for 10, but another order can reverse its sign. r²SCAN has no unique form for spins that can tilt. On 60 random magnets with small cells, in the DFT code but with smearing, older PAW data and coarser k-meshes, the spin–orbit part in its multicollinear form, which we trust less, differed from the projected form's by a median of 21%, and had the other sign for 6."}, "notes": ["With so heavy an element, second variation can be a third off a self-consistent result.", "The remaining notes are on the crystal's structure and ground state.", "r²SCAN can give a metal moments that are too large, or that the real one lacks, and can choose the wrong order.", "r²SCAN's large moments on Mn made several metals' volumes over 5% too large in our tests."], "structure": {"cell": {"a": 2.983, "b": 4.099, "c": 8.53, "beta": 93.53}, "sites": [["Mn", "2e", 0.2294, 0.25, 0.2403], ["Mn", "2e", 0.2434, 0.25, 0.5794], ["Au", "2e", 0.2437, 0.25, 0.9063], ["N", "2e", 0.7362, 0.25, 0.408]], "relaxed_in": "r²SCAN", "starting_structure": "a calculated one from the Alexandria database"}, "values": {"anisotropy_constant_MJ_per_m3": 2.03, "anisotropy_energy_meV_per_magnetic_atom": 0.33, "easy_axis": "[1 0 −0.12]", "hard_axis": "b", "direction_is_clear_of_the_k_point_error": true, "orbital_moments_μB": {"spins along [1 0 −0.12]": {"Mn2": -0.008, "Mn1": -0.007, "Au": 0.012, "N": -0.001}, "spins along [1 0 0.89]": {"Mn2": 0.0, "Mn1": -0.009, "Au": 0.002, "N": -0.003}}}, "ground_state": {"method": "r²SCAN", "program": "dft", "energy_above_hull_meV_per_atom": 28, "magnetic_order": "antiferromagnetic"}, "notes_on_the_results": {"notes": ["In the calculated order, spins are opposed in all of the Mn2–Mn2 pairs at 2.81 Å and in all of the Mn1–Mn2 pairs at 2.89 Å. An element's sites are numbered as they come in the structure. The real crystal's pattern can be another.", "Spin–orbit coupling is added to the collinear state by second variation. In r²SCAN the spin moments within atomic spheres are Mn2 ±3.39, Mn1 ±3.54 μB.", "The easiest direction is [1 0 −0.12]. Spins along [1 0 0.89] cost 0.329 meV per magnetic atom more, and along b, the hardest, 0.527. The barrier between the first two is K = 2.03 MJ/m³, to within about 0.14 from the k-points and how they are summed.", "In meV per magnetic atom, the energy along [1 0 0.89] less that along [1 0 −0.12] is made of +0.239 from spin–orbit coupling in second variation with smearing, +0.045 from removing the smearing and +0.045 from the dipolar fields between the atoms (without a sample's shape). Half the change in each element's spin–orbit energy is Mn +0.038, Au +0.209, N −0.004. That splits what two elements cause together equally between them, and would add up to the first part if second order were exact.", "Orbital moments are means over a site's atoms, projected on orthogonalised (Löwdin) atomic orbitals, in second variation, and positive where parallel to the atom's spin.", "The dipolar part is summed over the spin density of the run without spin–orbit coupling. It leaves out each atom's field on itself, taking an atom to be all the points that lie nearest to it. With touching spheres as the atoms, it would be +0.048 meV per magnetic atom, in place of +0.045.", "In its projected form, r²SCAN sees the spin density only along the direction that is being tested, so a tilt of the spins away from that direction has no exchange field. Symmetry lets the spins cant when they lie along some of these directions. The projected form leaves out the energy of that canting, which can exceed the whole anisotropy, and reverse its sign.", "The finest k-mesh has 5,400 points. The directions' energies are summed on it by tetrahedra, which have no smearing but converge more slowly with the k-mesh. The density, the spin and orbital moments and the elements' shares have a Gaussian smearing of 0.1 eV. The PAW data and the cutoff, of 561 eV, are the defaults of the DFT code.", "The anisotropy is for 0 K, and includes the dipolar energy. We haven't tested the orbital moments against measurements. The anisotropy belongs to the distorted crystal, and can be quite different in space group Pmmn, with which the relaxation began.", "The remaining notes are on the crystal's structure and ground state.", "The crystal's relaxation began in space group Pmmn with 8 atoms in the primitive cell, and didn't keep that symmetry."]}, "run_times": {"this_property": ["r²SCAN single point (16 atoms, 200 k-points, spin-polarised): 30 s on 8 vCPUs (Intel Xeon).", "NumPy and SciPy, dipolar sum over the spin density: 4 s on 8 vCPUs (Intel Xeon).", "r²SCAN single point with force-theorem magnetic anisotropy, continued from the converged state, 2 runs (16 atoms, 200 k-points, spin-polarised): 7.4 min (1,600-point k-mesh for the non-self-consistent bands) and 23 min (5,400-point k-mesh for the non-self-consistent bands) on 8 vCPUs (Intel Xeon).", "Together these used 4.2 vCPU-hours."]}}